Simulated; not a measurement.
{"formula": "Bi4CoAl7O18", "space_group": "P2", "property": "band gap", "method": {"name": "HSE06, without phonons or spin–orbit coupling, but for the values that name the coupling", "program": "dft", "known_error": "In our tests on eight compounds of Cr, Fe, Co or Ni without moments, HSE06's gap was always wider than the measured one, by 0.5 to 2.3 eV, about as much as it lay above plain r²SCAN's."}, "notes": ["If this gap lies between the filled and the empty d levels of Co, HSE06 may overstate it, since in pyrite it sets such levels over 1 eV farther apart than GW does (Zhang and Jiang, 2021, Front. Chem. 9, 747972).", "Coordinates of k are in the reciprocal axes of the conventional cell."], "structure": {"cell": {"a": 7.73, "b": 5.703, "c": 8.107, "beta": 90.05}, "sites": [["Bi", "2e", 0.1688, 0, 0.6659], ["Bi", "2e", 0.3299, 0.0018, 0.1652], ["Co", "1a", 0, 0.7473, 0], ["Al", "1a", 0, 0.2658, 0], ["Al", "1d", 0.5, 0.2623, 0.5], ["Al", "1d", 0.5, 0.7411, 0.5], ["Al", "2e", 0.1483, 0.501, 0.338], ["Al", "2e", 0.3516, 0.5025, 0.8383], ["O", "1b", 0, 0.5035, 0.5], ["O", "1c", 0.5, 0.5027, 0], ["O", "2e", 0.1259, 0.7523, 0.2069], ["O", "2e", 0.1272, 0.252, 0.2068], ["O", "2e", 0.1379, 0.4982, 0.9126], ["O", "2e", 0.1429, 0.0056, 0.9315], ["O", "2e", 0.3577, 0.0012, 0.4311], ["O", "2e", 0.3624, 0.502, 0.4127], ["O", "2e", 0.372, 0.2526, 0.7063], ["O", "2e", 0.3729, 0.7512, 0.7064]], "relaxed_in": "r²SCAN+U (U = 2.3 eV on Co)", "starting_structure": "a guess, made by putting other elements into another crystal's structure, and relaxing or resizing it with learned potentials"}, "values": {"band_gap_eV": 3.84, "gap_type": "indirect", "valence_top_at": "zone-boundary point k = (0, 0.5, 0.5)", "conduction_bottom_at": "zone-boundary point k = (0, 0.5, 0)", "least_direct_gap_eV": 3.93, "least_direct_gap_at": "zone-boundary point k = (0, 0.5, 0)", "band_gap_with_spin_orbit_eV": 3.74}, "ground_state": {"method": "r²SCAN+U", "program": "dft", "energy_above_hull_meV_per_atom": 7, "band_gap_eV": 2.93, "band_gap_with_spin_orbit_eV": 2.81, "magnetic_order": "none"}, "notes_on_the_results": {"notes": ["The gap with spin–orbit coupling is HSE06's, less the 0.10 eV that the coupling takes from the gap in r²SCAN on this structure."]}, "run_times": {"this_property": ["HSE06 single point with band energies (30 atoms, 36 k-points, bands at 7 k-points): 82 s on 16 vCPUs (Intel Xeon).", "r²SCAN single point (30 atoms, 24 k-points): 33 s on 4 vCPUs (Intel Xeon).", "r²SCAN single point (30 atoms, 120 k-points): 13 s on 16 vCPUs (AMD EPYC).", "r²SCAN single point with band energies, 2 runs (30 atoms, 24 k-points): 11 s (bands at 25 k-points) and 34 s (bands at 84 k-points) on 16 vCPUs.", "r²SCAN+SOC single point with band energies (30 atoms, 24 k-points, with a search for the band edges over many further k-points): 4.2 min on 16 vCPUs (Intel Xeon).", "Together these used 1.8 vCPU-hours.", "Of these, the runs added for a hybrid functional (methods run: HSE06) used 22 vCPU-minutes.", "Of these, the runs added for a study of the band edges with spin–orbit coupling (methods run: r²SCAN, r²SCAN+SOC) used 85 vCPU-minutes.", "A calculation may also rest on runs that weren't added for it."]}}